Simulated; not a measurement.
{"formula": "Hf3ZrCo8", "space_group": "R3m", "property": "magnetic ground state among collinear orders", "method": {"name": "r²SCAN", "program": "dft", "known_error": "On metals of V to Ni other than oxides and halides in our tests, it told rightly whether a magnet has a net moment or is an antiferromagnet in 82 of 96, made strong magnets' net moments 14% too large on average, and gave moments to 13 of 22 that have no magnetic order. Its competing phases and elements may have used any of our builds. Put on one zero, their energies agreed within 0.13 meV per atom in nine of ten, but about one magnetic run in fifty ended in another state."}, "notes": ["The moments are spins alone, and a site's is that within a sphere whose radius is about 0.4 of its atom's shortest bond.", "A label such as Hf1 counts that element's sites, in the structure's order.", "The values with spin–orbit coupling rest on a further run, with no atom moved and the spins started along c. All the others leave it out.", "The polarisation is averaged over about 0.1 eV.", "Moments that are too large can reverse the polarisation's sign, as they do in iron.", "r²SCAN puts the magnetic metals Cr, Fe and Co too low in energy beside many of their compounds, so one that has been made can seem unstable, most of all where that element is among its competing phases.", "In our tests r²SCAN made most magnetic metals' net moments too large, a few by over half. A weak moment can be several times too large, and even a large one may not be real."], "caution": "Some of these results are doubtful; see the notes after them.", "structure": {"cell": {"a": 4.882, "c": 23.92}, "sites": [["Hf", "3a", 0, 0, 0], ["Hf", "3a", 0, 0, 0.1248], ["Hf", "3a", 0, 0, 0.4996], ["Zr", "3a", 0, 0, 0.6248], ["Co", "3a", 0, 0, 0.3124], ["Co", "3a", 0, 0, 0.8123], ["Co", "9b", 0.1664, 0.8336, 0.3959], ["Co", "9b", 0.1667, 0.8333, 0.8953]], "relaxed_in": "r²SCAN", "starting_structure": "a calculated one from the Alexandria database"}, "values": {"magnetic_order": "ferromagnetic", "kind_of_order_is_decided_in_this_method": true, "net_moment_μB_per_formula_unit": 8.13, "magnetisation_T": 0.58, "site_moments_μB": {"Hf1": -0.29, "Hf2": -0.28, "Hf3": -0.28, "Zr": -0.33, "Co1": 1.35, "Co2": 1.36, "Co3": 1.35, "Co4": 1.36}, "spin_polarisation_at_fermi_level_percent": 14, "with_spin_orbit": {"sizes_of_spin_moments_μB": {"Hf": 0.28, "Zr": 0.33, "Co": 1.34}, "net_spin_moment_μB_per_formula_unit": 8.06}, "without_it_on_the_same_k_points": {"sizes_of_spin_moments_μB": {"Hf": 0.28, "Zr": 0.33, "Co": 1.35}, "net_spin_moment_μB_per_formula_unit": 8.05}, "list_of_orders": [{"order": "parallel spins", "energy_meV_per_magnetic_atom": 0}, {"order": "spins opposed in none of the Co2–Co4 pairs at 2.44 Å, none of the Co2–Co3 pairs at 2.44 Å, none of the Co1–Co3 pairs at 2.44 Å and all of the Co1–Co4 pairs at 2.45 Å", "energy_meV_per_magnetic_atom": 33}, {"order": "spins opposed in none of the Co2–Co4 pairs at 2.44 Å, none of the Co2–Co3 pairs at 2.44 Å, all of the Co1–Co3 pairs at 2.44 Å and none of the Co1–Co4 pairs at 2.45 Å", "energy_meV_per_magnetic_atom": 33}, {"order": "spins opposed in all of the Co2–Co4 pairs at 2.44 Å, none of the Co2–Co3 pairs at 2.44 Å, none of the Co1–Co3 pairs at 2.44 Å and none of the Co1–Co4 pairs at 2.45 Å", "energy_meV_per_magnetic_atom": 37}]}, "ground_state": {"method": "r²SCAN", "program": "dft", "energy_above_hull_meV_per_atom": 32}, "notes_on_the_results": {"notes": ["By their coarse meshes of k-points, the list's energies can be several meV off.", "The opposed moments on Hf and Zr are too small to count in the order's name, and over 0.5 μB they would make it ferrimagnetic.", "This is the lowest state found from 20 collinear starts. The list's distances and energies, per Co, are from rougher runs with fewer k-points, on the structure relaxed from parallel spins. With the two compared states relaxed and with the full k-points, the best other state of short period (spins opposed in all of the Co2–Co4 pairs at 2.44 Å, none of Co2–Co3 at 2.44 Å, none of Co1–Co3 at 2.44 Å and all of Co1–Co4 at 2.45 Å) lies 53 meV per Co higher. An order that turns over less often, as with two layers up and two down, or unevenly, as with one spin in four, lies closer to parallel spins, at +31 meV per Co with the full k-points, but isn't counted as the best other state. At least one more order whose period is longer than the shortest in its direction lies closer too, and isn't counted either. The list leaves out further states, from +36 up."]}}